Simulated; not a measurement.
{"formula": "LaCuI", "space_group": "P-3m1", "property": "orbital make-up of the electronic states", "method": {"name": "r²SCAN+rVV10, with Löwdin's projections of the states", "program": "our DFT code", "known_error": "In our tests on 61 crystals, our DFT code and VASP agreed within 0.05 eV on a centre and 1 point on a share nine times in ten, but another choice of orbitals often changes a share by 10 to 60% of itself, and typically moves a centre by 0.1 eV, or by 0.3 for an early metal's d and 0.7 for a metal's p."}, "notes": ["Our DFT code projects the states on free atoms' orbitals, made orthogonal by Löwdin's method, and our own script averages over energy, so counts and shares are approximate.", "A shell's centre is the mean energy of the middle 80% of its filled states, over all its element's atoms, and its marks are the means around their 10% and 90% points. Its count includes its share of the bonds, so a formally empty shell has one too.", "Energies are from the Fermi level, and states are counted down to −12 eV, or −17 for La 5d and I 5p. A shell may have gaps between its marks, so its centre is a mean and needn't be a level. Weight in a distant band can pull a mark far out, and the centre too.", "Densities of states are of both spins, and are converged to about 5%, except beside narrow peaks and in dips. Those at the Fermi level are averaged over about 0.1 eV, so beside a steep edge they take in its tail.", "The rest of the states lies in shells that aren't named, such as most elements' outer s, or in no orbital, as between the atoms. Most metals' empty p shells aren't projected on, so their neighbours' counts and shares take in part of that weight.", "The d shell of La is wide enough to take in part of the neighbours' states, so its weight in the filled states and at the Fermi level can be too high.", "The f shell of La is empty in the free atom, so its count is mixed in from other states, and its weight in the filled states and at the Fermi level depends much on the projection.", "These states are calculated without spin–orbit coupling, which would split I 5p.", "The remaining notes are on the crystal's structure and ground state.", "r²SCAN binds monovalent Cu in halides too weakly against divalent Cu and the metal, by 0.3 to 0.5 eV for each Cu atom in our tests against measurement. So it makes the real CuCl, CuBr and CuI unstable, and halides with less Cu too stable."], "structure": {"cell": {"a": 4.223, "c": 11.838}, "sites": [["La", "2c", 0, 0, 0.1682], ["Cu", "2d", "1/3", "2/3", 0.0022], ["I", "2d", "1/3", "2/3", 0.6438]], "relaxed_in": "r²SCAN+rVV10", "starting_structure": "a calculated one from the Alexandria database"}, "values": {"filled_shells": {"La 5d": {"electrons_per_atom": 2.1, "centre_eV": -2.56, "lower_mark_eV": -5.9, "upper_mark_eV": -0.2}, "La 4f": {"electrons_per_atom": 0.2, "centre_eV": -2.25, "lower_mark_eV": -4.0, "upper_mark_eV": -0.2}, "Cu 3d": {"electrons_per_atom": 9.7, "centre_eV": -3.27, "lower_mark_eV": -4.0, "upper_mark_eV": -2.5}, "I 5p": {"electrons_per_atom": 5.2, "centre_eV": -3.64, "lower_mark_eV": -4.6, "upper_mark_eV": -2.7}}, "states_at_the_fermi_level_per_eV_per_atom": 0.54, "mean_states_per_eV_per_atom_in_ranges_from_the_fermi_level": {"−1.5 to 0 eV": 0.34, "−0.3 to 0 eV": 0.62, "0 to 0.3 eV": 0.63, "0 to 1.5 eV": 0.73}, "shares_at_the_fermi_level_percent": {"La 5d": 61, "La 4f": 7, "I 5p": 5, "Cu 3d": 4, "the rest": 24}, "states_at_the_fermi_level_per_eV_per_atom_of_its_element": {"La 5d": 0.99, "La 4f": 0.11, "Cu 3d": 0.063, "I 5p": 0.075}}, "ground_state": {"method": "r²SCAN+rVV10", "program": "our DFT code", "energy_above_hull_meV_per_atom": 33, "magnetic_order": "none"}, "notes_on_the_results": {"notes": ["Within 1.5 eV of the Fermi level the density of states, per eV and atom and averaged over about 0.1 eV, is highest (1.42) at +0.55 eV. It stays above half of that from +0.38 to +0.83 eV. Within 1.5 eV of the Fermi level it is lowest (0.091) at −0.60 eV."]}, "run_times": {"this_property": ["Our DFT code, r²SCAN+rVV10 single point with density of states (6 atoms, 300 k-points, 1,944-point k-mesh for the density of states): 31 s on 16 vCPUs (Intel Xeon)."]}}